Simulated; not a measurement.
{"formula": "RaScF5", "space_group": "Cmcm", "property": "spin–orbit splittings at the band edges", "method": {"name": "r²SCAN with spin–orbit coupling", "program": "dft", "known_error": "In our tests on 11 semiconductors with no atom heavier than tellurium, r²SCAN's split-off energies were typically 5% under the measured ones (in Carrier and Wei, arXiv:cond-mat/0403409), while its gaps are usually too narrow, and its spin splittings have had only one test against measurement (Sakano et al., arXiv:1205.3005)."}, "notes": ["The bands, and so the gap, were made self-consistent with spin–orbit coupling, with no atom moved.", "The crystal has an inversion, which with time reversal keeps every level twofold, so no band's spins are split.", "Coordinates of k are in the reciprocal axes of the conventional cell.", "The remaining notes are on the crystal's structure and ground state.", "Nearly all the compounds of Ra from which the hull is built are copies of like elements' compounds, so a missing competing phase is likelier than usual.", "The gap of a halide in r²SCAN is typically 25 to 35% too narrow, by our tests."], "caution": "Some of these results are doubtful; see the notes after them.", "structure": {"cell": {"a": 4.907, "b": 14.764, "c": 5.527}, "sites": [["Ra", "4c", 0, 0.1557, 0.25], ["Sc", "4c", 0, 0.4272, 0.25], ["F", "4c", 0, 0.8669, 0.25], ["F", "8e", 0.2621, 0, 0], ["F", "8f", 0, 0.328, 0.0055]], "relaxed_in": "r²SCAN", "starting_structure": "a guess, made by putting other elements into another crystal's structure, with its cell estimated from like compounds, by learned potentials and a fit to DFT's volumes"}, "values": {"r²SCAN_gap_without_the_coupling_eV": 5.98, "r²SCAN_gap_with_the_coupling_eV": 5.91, "valence_top_at": "Γ", "conduction_bottom_at": "zone-boundary point k = (0, 1, 0)", "valence_spin_splitting_meV": 0, "valence_spin_splitting_coefficient_α_eV_Å": 0, "conduction_spin_splitting_meV": 0, "conduction_spin_splitting_coefficient_α_eV_Å": 0}, "ground_state": {"method": "r²SCAN", "program": "dft", "energy_above_hull_meV_per_atom": 7, "magnetic_order": "none"}, "notes_on_the_results": {"notes": ["Without the coupling, the valence edge at Γ has three levels within 214 meV. With it, the second pair of levels there lies 84 meV lower than the first, and the third 280 meV lower. The closest fit to one threefold level has a split-off energy of 178 meV. That doesn't count as a value, since without the coupling another level lies only 150 meV beyond them, and may be among those pairs.", "Without the coupling, the conduction edge isn't a threefold level that lies clear of the other bands, so it gets no split-off energy.", "The remaining notes are on the crystal's structure and ground state.", "The crystal's relaxation began in space group C2/c with 14 atoms in the primitive cell, and ended within 0.03 Å of the higher symmetry of space group Cmcm."]}, "run_times": {"this_property": ["r²SCAN+SOC single point with band energies (14 atoms, 48 k-points, with a search for the band edges over many further k-points): 4.3 min on 16 vCPUs (Intel Xeon)."]}}